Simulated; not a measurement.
{"formula": "CsZnNpTe3", "space_group": "Cmcm", "property": "magnetic ordering temperature, exchange couplings and magnons", "method": {"name": "r²SCAN+rVV10 fit to collinear orders' energies, with a classical Monte Carlo", "program": "The DFT code and UppASD 6.0.2", "known_error": "Our tests had too few crystals with such spins to give its error."}, "notes": ["These values belong to the calculated collinear order, which may well not be the real one, and another order would have others.", "The couplings are from the energies of collinear orders, with the relaxed crystal held. 12 runs were made, in cells of up to 24 atoms. The k-meshes have 24 to 81 points.", "The Curie–Weiss temperature is much rougher than an ordering temperature, and can have the wrong sign where couplings compete.", "With the same couplings, quantum spins S would have mean-field and Curie–Weiss temperatures (S + 1)/S times as large as these classical ones.", "The remaining notes are on the crystal's structure and ground state.", "A partly filled 5f shell has several states in r²SCAN, and a calculation can end in one that is up to 0.1 eV per atom above the lowest, with another gap and another ranking of the magnetic orders.", "The ground state's moments on neptunium are the spins alone, without the orbital moments that spin–orbit coupling brings. The real moments on neptunium, and their order, may be quite different, or they may vanish.", "The ground state's two gaps alone don't show whether spin–orbit coupling has inverted the bands.", "With moments on an open 5f shell, the gap in r²SCAN+rVV10 was typically one to two thirds of HSE06's in our tests, both without spin–orbit coupling, which may narrow them.", "With spin–orbit coupling a gap in r²SCAN+rVV10 is usually too narrow, unless the bands are inverted, so it needn't be nearer the real one than the gap without.", "r²SCAN+rVV10 can choose the wrong magnetic order, or give one to a crystal that really has none."], "caution": "Some of these results are doubtful; see the notes after them.", "values": {"curie_temperature_K": null}, "structure": {"cell": {"a": 4.477, "b": 16.66, "c": 11.892}, "sites": [["Cs", "4c", 0, 0.2571, 0.25], ["Zn", "4c", 0, 0.541, 0.25], ["Np", "4a", 0, 0, 0], ["Te", "4c", 0, 0.9418, 0.25], ["Te", "8f", 0, 0.3744, 0.5626]], "relaxed_in": "r²SCAN+rVV10", "starting_structure": "a calculated one from the Alexandria database"}, "ground_state": {"method": "r²SCAN+rVV10", "program": "dft", "energy_above_hull_meV_per_atom": 0, "magnetic_order": "ferromagnetic", "kind_of_order_is_decided_in_this_method": false}, "notes_on_the_results": {"notes": ["Because of the f moments of Np, none of the figures below is given as a value.", "They are fitted to E = −Σ J e·e over pairs of unit vectors, so a positive J favours parallel spins. There are 4 couplings, out to 8.6 Å, which take in those of longer bonds. Of the couplings, 2 are too small to tell from none, and taken as none. The model lacks a coupling between spins two steps apart along a row of neighbours, at 9.0 Å, which no order in a merely doubled cell can show. The fit misses the energies by 0.17 meV per spin, where those energies span 6.5 meV per spin. So large a misfit could hide weak couplings that matter, so the results are rough. The spins are Np 4.0 μB, by the orders' net moments. Spin–orbit coupling is left out, and the functional describes the f moments of Np badly, so what follows may be far from the truth.", "The chief couplings in meV, each with the first atom's number of such neighbours: Np–Np +1.81 (2 at 4.48 Å), +1.41 (2 at 5.95 Å).", "All of one atom's couplings add up to: Np +6.45 meV.", "In the model this order is stable against every small turn, so no spiral, canting or other order lies lower. But the coupling that the model lacks, two steps along a row, can turn such an order into a spiral, and usually lowers the ordering temperature. So a spiral isn't ruled out for the crystal.", "In a classical Monte Carlo (UppASD) it orders at 11 K, against 25 K in mean field. In one direction its order has next to no stiffness, since its layers or chains are hardly coupled or since couplings cancel, and a lone layer or chain of such spins never quite orders. So the Monte Carlo's figure is only an estimate: the temperature at which the order spreads across the finite sample that was simulated, or across one of its layers. Whether and where the real crystal orders would depend on its anisotropy and on quantum fluctuations, which are left out. The Curie–Weiss temperature is +25 K for these classical spins.", "Magnons, by UppASD's linear spin-wave theory without anisotropy: their band is 6.5 meV wide, and some spins twist almost freely, at least in one direction, so no stiffness is given for the long waves.", "The remaining notes are on the crystal's structure and ground state.", "The magnetic order is undecided, since the lowest states are too close to rank with confidence."]}, "run_times": {"this_property": ["r²SCAN+rVV10 single point, 12 runs (spin-polarised): from 1.9 min (24 atoms, 24 k-points) to 6.9 min (24 atoms, 32 k-points) on 16 vCPUs, summing to 41 min.", "UppASD, classical Heisenberg Monte Carlo temperature scan with the model's ground state and spin waves (2 spins and 4 couplings per cell, supercells of some thousands of spins): 18 s on 16 vCPUs (AMD EPYC).", "Together these used 11 vCPU-hours."]}}